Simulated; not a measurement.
{"material": "amorphous SiO₂/largely crystalline HfO₂ with an oxide layer of 75% Ti and 25% Pr", "family": "dipole layers between amorphous silica and largely crystalline hafnia", "design": {"dopant": "Ti", "codopant": "Pr", "share": 25}, "added_cations_1e14_per_cm2": {"Pr": 1.81, "Ti": 5.44}, "method": "Learned potentials made this structure. NEP89 quenched the two films, and PET-MAD relaxed them, and then, with every mass set to 25 u, melted the middle of the stack at 5000 K, held it at 3200 K for 4.5 ps, cooled it to 1400 K in 9 ps and then to 100 K, and relaxed it. r²SCAN in our DFT code at 500 eV (PAW, Γ point, dipole correction) then relaxed it for up to 12 steps, towards 0.12 eV/Å. Atoms tagged 0 stayed where the potentials put them, and those tagged 2 moved as one body. The undoped stacks' and crystalline oxides' values were calculated beforehand in our DFT code, with the same PAW files. A threshold shift is the vacuum step of a blank, which is the same stack with a layer of HfO₂, less this stack's. The learned potential is poor for open 4f shells, so it melted La in place of Pr, and only the DFT relaxation tells the two apart. There Pr is trivalent, with its 4f electrons held in the core, so their levels are left out of the gap.", "check_against_measurements": "This method missed its check: for six elements, differences between mean shifts were 0.32 V off, where 0.25 was allowed and predicting no change gives 0.44. That supports a large change's direction, and not its size. The other quantities are unchecked. No measured shift was compared for Pr. Measured with Ti alone, in other stacks: about +0.25 V for 1 nm of its oxide (Maeng et al., Applied Physics Letters 96, 082905, 2010).", "limits": "There is no silicon channel, gate metal or fixed charge, and the layer was put at the interface by hand. The potentials have no explicit long-range electrostatics. PET-MAD's energies favour large dipoles more than r²SCAN's do, so it probably exaggerates differences between layers. The slab's free faces can set its gap. The melt's height is fixed by an assumed volume for each oxide, which the added thickness mostly repeats.", "note": "This is one small glass. Its step scatters from glass to glass by 0.6 to 1.2 V, depending on the layer, so only the mean of many is a prediction. A state's shares are as our DFT code divides it among the atoms, and another division would give other shares.", "caution": "Some of these results are doubtful; see the notes after them.", "zero_of_the_shifts": "The blank only adds HfO₂ to HfO₂, which should shift nothing, yet its vacuum step lies 0.26 ± 0.05 V from that of the stack with no layer, for an unknown cause. So the zero of these shifts is unsure by about that much, and those from the blank were mostly more negative than the measured ones. This layer's mean shift is negative from the blank and positive from the stack with no layer, so the calculation doesn't show which way it moves a threshold.", "threshold_shift_of_all_cells_V": {"mean": -0.144, "standard_error": 0.068, "cells": 127, "mean_from_the_stack_with_no_layer": 0.122}, "r2SCAN": {"vacuum_step_hafnia_less_silica_eV": -0.869, "slab_gap_eV": 3.174, "highest_filled_state_shares": {"O": 0.95, "Si": 0.0, "Hf": 0.04, "Ti": 0.0, "Pr": 0.0}, "lowest_empty_state_shares": {"O": 0.19, "Si": 0.01, "Hf": 0.01, "Ti": 0.79, "Pr": 0.0}, "threshold_shift_V": -0.147, "largest_force_left_eV_per_angstrom": 0.098, "dopants": {"Pr": {"effective_coordination_number": 5.3, "oxygen_bond_angstrom": 2.392, "share_of_its_oxygens_on_Si": 0.1, "share_of_its_oxygens_on_Hf": 0.7}, "Ti": {"effective_coordination_number": 4.34, "oxygen_bond_angstrom": 1.874, "share_of_its_oxygens_on_Si": 0.26, "share_of_its_oxygens_on_Hf": 0.61}}, "Si_O_Si_bridges": 44, "oxygens_on_one_Si": 8, "O_O_bonds": 0}, "structure_from_the_learned_potentials": {"cell_angstrom": [10.5, 10.5, 29.0], "elements": "O Si O O O Si Si Si Si O O Si O O O O Si O O O O O O Si O Si O O O O O Si O O O O Si O O Si O O Si O Si Si O O O Si Si Si Si O Si Si O Si O O O Si Si O O O O O O O O O O Hf O O O Hf Hf Hf O O O Hf O O O O Hf Hf Hf Hf O Hf Hf O O O O O Hf Hf O O O Hf Hf Hf O O O O O O O Hf O O O O O O O Hf O O Hf Hf Hf O O Hf O O O O Hf O O O O O O Hf O O O O O O O O O O Ti O Ti O Ti O O Ti Ti Pr Pr Ti O", "tags": "10011101111111000001100011010111011110101011100001010001110100000111000122221112212121111111212211222121222122221112111221121212211122112211221211111111111111111111111", "positions_angstrom": [[3.02, 1.916, 11.66], [4.524, 10.298, 5.822], [1.972, 4.996, 6.368], [4.623, 10.379, 12.628], [1.708, 3.583, 10.34], [0.526, 2.985, 14.463], [3.104, 3.962, 6.938], [9.72, 6.331, 12.229], [3.505, 0.373, 11.592], [1.165, 8.597, 9.96], [7.403, 8.386, 11.059], [1.185, 9.02, 11.515], [1.06, 3.041, 12.951], [4.274, 4.418, 10.851], [4.598, 0.019, 7.46], [3.506, 0.895, 5.159], [0.924, 6.164, 6.833], [7.426, 4.479, 6.215], [9.435, 8.549, 8.532], [9.026, 6.571, 19.896], [3.685, 0.034, 9.991], [1.912, 10.171, 6.763], [0.801, 6.593, 8.402], [9.848, 1.529, 6.166], [2.087, 10.214, 11.983], [6.234, 7.667, 10.171], [3.828, 8.836, 5.598], [5.961, 4.914, 12.891], [4.62, 3.964, 6.271], [0.092, 8.43, 18.456], [2.347, 6.05, 10.551], [0.001, 7.61, 9.369], [3.237, 8.404, 8.116], [9.458, 9.89, 16.222], [7.613, 2.781, 12.505], [0.649, 5.625, 12.56], [1.494, 2.48, 11.513], [7.57, 10.186, 7.415], [7.179, 4.456, 10.665], [2.565, 8.672, 6.642], [10.151, 9.529, 11.711], [9.697, 3.078, 6.573], [7.345, 4.318, 12.233], [5.261, 6.861, 11.206], [4.764, 5.508, 11.964], [2.15, 1.126, 6.042], [9.974, 0.565, 7.479], [9.91, 5.659, 6.449], [6.497, 2.114, 6.802], [2.915, 4.619, 9.971], [7.138, 0.727, 6.232], [9.505, 0.481, 11.221], [8.919, 4.444, 6.921], [8.658, 4.427, 8.539], [4.135, 9.626, 8.745], [7.265, 4.993, 9.193], [5.429, 8.782, 9.34], [2.063, 6.292, 12.14], [6.092, 4.233, 8.417], [1.716, 7.837, 12.464], [2.488, 2.455, 6.937], [8.942, 10.105, 8.297], [6.124, 3.7, 6.874], [1.508, 7.546, 6.159], [8.492, 1.073, 5.387], [6.992, 6.598, 9.184], [8.796, 0.286, 9.78], [9.808, 6.823, 10.645], [3.309, 4.565, 8.403], [6.03, 0.002, 5.286], [0.724, 1.404, 5.309], [0.199, 1.558, 11.086], [3.506, 2.812, 22.023], [5.256, 3.929, 22.305], [0.009, 5.339, 21.823], [5.249, 5.3, 23.774], [7.06, 8.218, 18.701], [0.194, 10.123, 19.659], [6.831, 10.14, 19.725], [7.009, 1.346, 23.414], [7.006, 0.089, 21.832], [7.827, 3.408, 15.008], [1.755, 0.05, 23.786], [5.832, 1.012, 16.724], [7.003, 8.063, 22.015], [7.345, 0.295, 17.909], [0.243, 5.898, 17.558], [5.101, 9.206, 20.242], [3.502, 8.008, 19.533], [3.39, 1.074, 19.511], [3.434, 4.794, 19.513], [0.137, 2.785, 19.563], [3.494, 5.34, 21.823], [7.803, 8.937, 16.914], [8.76, 3.928, 22.308], [8.753, 5.302, 23.775], [2.023, 9.3, 20.201], [3.886, 8.544, 15.03], [8.761, 0.05, 23.784], [5.256, 0.05, 23.788], [5.254, 9.18, 22.315], [1.431, 4.539, 16.598], [3.503, 0.088, 21.831], [4.836, 6.523, 19.626], [0.008, 2.813, 22.025], [3.5, 6.591, 23.408], [1.756, 3.93, 22.311], [0.386, 0.921, 16.578], [0.008, 0.09, 21.827], [0.002, 8.064, 22.018], [5.26, 2.493, 23.834], [1.748, 7.743, 23.838], [1.49, 9.893, 15.657], [6.106, 9.402, 16.098], [7.126, 5.082, 18.551], [3.507, 1.343, 23.414], [1.422, 1.348, 20.136], [4.391, 0.153, 17.949], [1.974, 0.374, 17.844], [1.759, 2.492, 23.842], [5.254, 7.74, 23.836], [3.305, 8.195, 17.522], [0.108, 4.441, 15.026], [7.001, 6.593, 23.404], [5.178, 6.075, 15.77], [6.999, 5.339, 21.819], [7.022, 6.515, 19.825], [8.754, 9.181, 22.311], [0.008, 1.341, 23.415], [8.587, 5.268, 12.624], [6.636, 0.992, 14.817], [6.747, 3.105, 19.309], [7.01, 2.814, 22.021], [8.75, 7.742, 23.835], [0.432, 3.155, 17.674], [9.951, 1.004, 18.454], [1.752, 9.181, 22.311], [3.502, 8.063, 22.024], [2.073, 6.289, 15.442], [3.479, 2.839, 18.851], [1.753, 5.301, 23.785], [8.757, 2.493, 23.841], [8.764, 9.637, 20.244], [0.002, 6.594, 23.408], [6.328, 2.845, 17.373], [2.055, 6.606, 19.696], [4.181, 0.54, 15.452], [1.648, 2.518, 15.566], [5.283, 4.068, 20.239], [3.439, 5.844, 12.88], [8.414, 0.414, 12.451], [9.372, 7.6, 13.216], [8.69, 3.236, 20.072], [8.473, 7.226, 16.165], [3.124, 9.921, 16.539], [1.598, 4.067, 20.183], [0.184, 6.765, 19.154], [5.752, 1.391, 19.813], [7.998, 1.949, 14.098], [3.16, 5.257, 17.531], [6.752, 8.894, 13.66], [5.144, 9.716, 14.362], [3.666, 6.822, 16.153], [7.201, 5.164, 16.191], [0.165, 7.783, 15.637], [8.118, 8.959, 12.601], [9.915, 1.773, 14.701]]}, "structure_after_r2SCAN": {"cell_angstrom": [10.5, 10.5, 29.0], "elements": "O Si O O O Si Si Si Si O O Si O O O O Si O O O O O O Si O Si O O O O O Si O O O O Si O O Si O O Si O Si Si O O O Si Si Si Si O Si Si O Si O O O Si Si O O O O O O O O O O Hf O O O Hf Hf Hf O O O Hf O O O O Hf Hf Hf Hf O Hf Hf O O O O O Hf Hf O O O Hf Hf Hf O O O O O O O Hf O O O O O O O Hf O O Hf Hf Hf O O Hf O O O O Hf O O O O O O Hf O O O O O O O O O O Ti O Ti O Ti O O Ti Ti Pr Pr Ti O", "tags": "10011101111111000001100011010111011110101011100001010001110100000111000122221112212121111111212211222121222122221112111221121212211122112211221211111111111111111111111", "positions_angstrom": [[3.008, 1.957, 11.625], [4.524, 10.298, 5.822], [1.972, 4.996, 6.368], [4.65, 10.42, 12.506], [1.686, 3.636, 10.355], [0.392, 3.093, 14.433], [3.104, 3.962, 6.938], [9.743, 6.296, 12.17], [3.49, 0.419, 11.532], [1.158, 8.611, 9.95], [7.442, 8.371, 10.978], [1.193, 9.055, 11.495], [1.117, 3.07, 12.996], [4.276, 4.417, 10.845], [4.598, 0.019, 7.46], [3.506, 0.895, 5.159], [0.924, 6.164, 6.833], [7.426, 4.479, 6.215], [9.435, 8.549, 8.532], [8.867, 6.715, 19.647], [3.622, 0.062, 9.935], [1.912, 10.171, 6.763], [0.801, 6.593, 8.402], [9.848, 1.529, 6.166], [2.088, 10.252, 11.965], [6.252, 7.671, 10.105], [3.828, 8.836, 5.598], [5.981, 4.928, 12.878], [4.62, 3.964, 6.271], [-0.192, 8.734, 18.301], [2.388, 6.094, 10.522], [0.002, 7.615, 9.361], [3.237, 8.404, 8.116], [9.301, 9.94, 15.957], [7.564, 2.741, 12.23], [0.693, 5.646, 12.502], [1.483, 2.527, 11.529], [7.57, 10.186, 7.415], [7.147, 4.684, 10.665], [2.565, 8.672, 6.642], [10.164, 9.566, 11.716], [9.697, 3.078, 6.573], [7.357, 4.321, 12.201], [5.292, 6.861, 11.141], [4.8, 5.524, 11.926], [2.15, 1.126, 6.042], [9.974, 0.565, 7.479], [9.91, 5.659, 6.449], [6.497, 2.114, 6.802], [2.919, 4.64, 9.971], [7.138, 0.727, 6.232], [9.499, 0.506, 11.218], [8.919, 4.444, 6.921], [8.658, 4.427, 8.539], [4.135, 9.626, 8.745], [7.26, 5.047, 9.15], [5.43, 8.82, 9.346], [2.103, 6.335, 12.115], [6.092, 4.233, 8.417], [1.716, 7.872, 12.446], [2.488, 2.455, 6.937], [8.942, 10.105, 8.297], [6.124, 3.7, 6.874], [1.508, 7.546, 6.159], [8.492, 1.073, 5.387], [6.972, 6.65, 9.039], [8.815, 0.297, 9.77], [9.8, 6.802, 10.6], [3.309, 4.565, 8.403], [6.03, 0.002, 5.286], [0.724, 1.404, 5.309], [0.167, 1.616, 11.129], [3.31, 3.03, 21.882], [5.06, 4.147, 22.163], [-0.187, 5.557, 21.681], [5.053, 5.518, 23.632], [6.883, 8.393, 18.616], [0.008, 10.378, 19.522], [6.642, 10.328, 19.572], [6.813, 1.564, 23.273], [6.811, 0.307, 21.691], [7.694, 3.551, 14.648], [1.559, 0.268, 23.645], [5.765, 1.147, 16.566], [6.808, 8.281, 21.874], [7.251, 0.428, 17.759], [0.183, 6.37, 17.218], [4.882, 9.434, 20.092], [3.313, 8.194, 19.428], [3.213, 1.268, 19.3], [3.253, 4.98, 19.392], [-0.048, 3.038, 19.453], [3.298, 5.558, 21.681], [7.713, 9.013, 16.82], [8.564, 4.146, 22.166], [8.557, 5.52, 23.633], [1.792, 9.477, 20.054], [3.831, 8.625, 14.911], [8.566, 0.268, 23.643], [5.061, 0.269, 23.646], [5.058, 9.399, 22.173], [1.27, 4.782, 16.492], [3.307, 0.306, 21.689], [4.651, 6.72, 19.53], [-0.187, 3.031, 21.884], [3.304, 6.809, 23.267], [1.561, 4.148, 22.17], [0.255, 0.86, 16.349], [-0.188, 0.308, 21.685], [-0.194, 8.282, 21.877], [5.064, 2.711, 23.692], [1.553, 7.961, 23.696], [1.398, 9.889, 15.506], [6.039, 9.511, 15.979], [6.897, 5.269, 18.375], [3.312, 1.561, 23.273], [1.268, 1.555, 19.947], [4.293, 0.33, 17.761], [1.879, 0.486, 17.658], [1.563, 2.71, 23.7], [5.058, 7.958, 23.695], [3.237, 8.344, 17.406], [-0.029, 4.573, 14.898], [6.805, 6.811, 23.262], [5.058, 6.166, 15.657], [6.803, 5.557, 21.677], [6.834, 6.677, 19.681], [8.558, 9.399, 22.169], [-0.188, 1.56, 23.273], [8.672, 5.182, 12.57], [6.555, 1.072, 14.661], [6.576, 3.308, 19.143], [6.814, 3.032, 21.879], [8.554, 7.961, 23.694], [0.083, 3.874, 17.754], [9.91, 1.277, 18.193], [1.556, 9.399, 22.17], [3.306, 8.282, 21.882], [1.995, 6.428, 15.245], [3.295, 3.037, 18.654], [1.557, 5.519, 23.643], [8.562, 2.711, 23.7], [8.582, 9.902, 20.104], [-0.194, 6.813, 23.266], [6.276, 2.996, 17.177], [1.842, 6.798, 19.506], [4.11, 0.615, 15.277], [1.381, 2.636, 15.675], [5.103, 4.252, 20.088], [3.486, 5.9, 12.841], [8.371, 0.397, 12.41], [9.353, 7.572, 13.14], [8.483, 3.426, 19.946], [8.28, 7.297, 16.036], [3.06, 10.023, 16.407], [1.469, 4.243, 20.097], [0.005, 7.038, 18.903], [5.589, 1.59, 19.603], [7.9, 2.004, 13.901], [3.006, 5.456, 17.406], [6.709, 8.865, 13.578], [5.097, 9.77, 14.261], [3.556, 6.938, 16.036], [7.075, 5.244, 16.028], [0.016, 7.859, 15.35], [8.077, 8.956, 12.549], [9.796, 1.862, 14.568]]}, "notes_on_the_results": {"known_limit": "Where our DFT code holds a lanthanide's 4f shell in the core, it uses pslibrary's PAW files with an added f projector. That projector was set by agreement with VASP, so a repeat in VASP isn't wholly independent. "}, "run_times": ["melt and quench of 2 cells with the learned potential PET-MAD, 64 runs (167 atoms): 2,218 to 6,392 s each on 4 vCPUs (AMD EPYC, Intel Xeon).", "r²SCAN relaxation in our DFT code, 128 runs (167 atoms): 130 to 1,013 s each on 16 vCPUs (AMD EPYC, Intel Xeon).", "HSE06 single point in our DFT code, 4 runs (167 atoms): 500 to 757 s each on 16 vCPUs (AMD EPYC)."]}